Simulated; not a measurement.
{"formula": "Zr3Pt12Al", "space_group": "P4/mmm", "property": "optical response and colour of a metal", "method": {"name": "r²SCAN", "program": "dft", "known_error": "In our tests on 21 metals, its reflectance near 633 nm missed the measured one by 4 percentage points in the median, but by 19 to 28 in copper, TiN and AuAl₂, and in an earlier test by 38 in VN."}, "notes": ["The spectrum is that of independent particles, without local fields or spin–orbit coupling. The free electrons' damping isn't calculated, but taken as 0.1 eV. The transitions between bands are smeared by 0.1 eV, and their lifetimes, which would smooth peaks and dips, are left out.", "A reflectance is a flat surface's at normal incidence, and the colour is that of its mirror reflection in daylight. They and ε are means over polarisations. The film is free-standing and has that mean ε, and the sunlight is AM1.5G. The sphere is far smaller than the wavelength, and a value for a range is a mean over photon energy. The dip is the lowest clear local minimum from 390 to 750 nm, and its place is only rough.", "The lowest plasmon is taken as the first energy at which ε₁ rises through zero with an ε₂ under 2, or under 5 if that zero is sharp. The strongest peak of energy loss can lie far higher. Over 8 eV ε₁ often grazes zero, so the plasmon can be many eV wide, and another zero could have counted. Its energy hasn't been tested against measurement."], "values": {"unscreened_plasma_energy_of_free_electrons_eV": 2.59, "least_unscreened_plasma_energy_over_polarisations_eV": 2.4, "polarisation_of_plasmon_and_onset": "across c", "lowest_plasmon_eV": 13.05, "interband_onset_eV": null, "reflectance_percent": {"450 nm": 60, "550 nm": 55, "633 nm": 61, "650 nm": 61}, "permittivity_at_633_nm": {"ε1": 10, "ε2": 39}, "dip_in_reflectance": {"wavelength_nm": 540, "reflectance_percent": 55}, "interband_ε2": {"0.5 eV": 24, "0.75 eV": 18, "1 eV": 16, "1.25 eV": 22, "1.5 eV": 31, "2 eV": 37, "3 eV": 25, "5 eV": 8.9}, "colour_CIELAB": {"L*": 80, "a*": 4, "b*": -3, "C*": 4}, "sunlight_absorbed_by_an_opaque_piece_percent": 43, "daylight_through_a_10_nm_film_percent": 13, "width_of_hyperbolic_range_eV": 0.0, "absorption_of_a_small_sphere_in_water_um2_per_um3": {"400 to 700 nm": 7.8, "700 to 1350 nm": 2.0}, "mean_interband_ε2_from_800_to_2500_nm": 22}, "structure": {"cell": {"a": 3.999, "c": 15.89}, "sites": [["Zr", "1a", 0, 0, 0], ["Zr", "2g", 0, 0, 0.2559], ["Pt", "1c", 0.5, 0.5, 0], ["Pt", "1d", 0.5, 0.5, 0.5], ["Pt", "2h", 0.5, 0.5, 0.2534], ["Pt", "4i", 0, 0.5, 0.1268], ["Pt", "4i", 0, 0.5, 0.3799], ["Al", "1b", 0, 0, 0.5]], "relaxed_in": "r²SCAN", "starting_structure": "a guess, made by putting other elements into a known structure and scaling its cell"}, "ground_state": {"method": "r²SCAN", "program": "dft", "energy_above_hull_meV_per_atom": 1, "magnetic_order": "none"}, "notes_on_the_results": {"notes": ["The free electrons' plasma energy is 2.59 eV (2.7 across c and 2.4 along c). The plasmon is given for light polarised across c, where the crystal conducts best. That polarisation's ε₁ first rises through zero at 0.40 eV, but with an ε₂ of 31 that is too damped to count as a plasmon. The lowest zero that is sharp, or has little loss, is the plasmon at 13.05 eV.", "Up to 8 eV, the mean ε₂ of the transitions between bands has local peaks of 42 at 1.8 eV and 34 at 2.6 eV. For light polarised across c, the ε₂ of the transitions between bands is already over 1 at 0.3 eV, the lowest energy that is looked at, so no onset is given. A clear window, in which it stays under 1 just above the plasmon, is looked for only where the plasmon lies under 5 eV.", "At 633 nm, depending on the polarisation, it reflects 60% across c and 62% along c, a contrast of 2 points.", "The absorption of a small sphere of it in water has no strong, clear peak between 0.5 and 5 eV, but rises to 58 μm² per μm³ by 5 eV. The sphere's plasmon needs ε₁ near −3.5 and a small ε₂.", "From 2.72 eV to 3.04 eV, ε₁ is negative for one polarisation and positive for another, and that is the widest of several such stretches. But to count as hyperbolic it has to be larger in size than ε₂ in both, and no such range is 0.05 eV wide. Within that stretch it comes nearest at 2.92 eV, where ε is −2.7 + 26i across c and 1.9 + 27i along c."]}, "run_times": {"this_property": ["r²SCAN single point with independent-particle optics (16 atoms, 256 k-points, 128-point k-mesh for the optics, 282 bands, k·p interpolation between the k-points): 5.5 min on 4 vCPUs (Intel Xeon)."]}}